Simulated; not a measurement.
{"property": "core-level binding energies and their shifts (XPS)", "surface": "bare Si(100), with buckled dimers (p(2×2))", "species": "GaMe3 (trimethylgallium), adsorbed whole. Its Ga is bonded to 1 Si of the surface.", "structure_from": "r²SCAN+rVV10 in our DFT code relaxed it, after a search with a learned potential. It's the lowest structure found in which the adsorbate stays whole, but the search also met a lower product of a reaction.", "series": ["Core levels after adsorption of compounds of Ga on bare Si(100), with buckled dimers (p(2×2)), changing the ligands", "Core levels after adsorption of the compounds MMe3 on bare Si(100), with buckled dimers (p(2×2)), changing the central atom M", "Core levels after adsorption of GaMe3 on the bare (100) faces of group IV, changing the crystal", "Core levels after adsorption of GaMe3 on Si(100), changing how the surface is ended"], "slab": "The slab was cut from the bulk crystal, with 7 atomic layers and an H-capped back. The lowest 2 layers and their H are held. Here its cell has 56 Si, 25 H, Ga and 3 C in all, on 1.18 nm², which makes 0.85 of the added species per nm². The p(2×2) buckling stands in for the real face's closely related c(4×2).", "definition": "A binding energy is the energy that takes one electron out of that atom's core shell, with the other electrons relaxed and the nuclei held, as in the main line of an X-ray photoelectron spectrum (XPS). It counts from the clean face's vacuum level, with the substrate's own lines held where they are on the clean face, as spectra are aligned in practice. A measured spectrum counts from the sample's Fermi level, and so lies several eV lower, so it's the distances between the lines here, the substrate's included, that compare with one. A shift is this line less the other, so that a positive one is a higher binding energy. Its initial-state part is the change in the depth of the shell's Kohn–Sham level without a hole, and its final-state part is the rest, which is negative where the hole is better screened. Satellites, multiplets and vibrations are left out.", "method": "Plane-wave PAW DFT in VASP 6.6.1, in r²SCAN, HSE06 and PBEsol, all on that one structure, with a cutoff of 450 eV, real-space projectors, Gaussian smearing of 0.05 eV, a shifted 2×2 mesh, and the Coulomb kernel cut off across the vacuum. The PAW files are Si_GW, H, Ga_d and C. Each energy is the difference of two self-consistent total energies, with and without the hole (ΔSCF). The hole is spherical and has no spin, and the rest of the core is frozen. The runs have no spin. The electron leaves the slab. Our own classical correction turns the thin slab, with a hole in every cell, into a thick solid with one hole. It treats the hole as a charge in a layered dielectric (after Komsa and Pasquarello, Phys. Rev. Lett. 110, 095505, 2013), whose permittivity is the slab's own answer to a field in r²SCAN. With a hole the bands' fillings are held, with few or no empty bands, so VASP's warnings of too few bands and of their order are expected. The energy is minimised until a step gains under 3 meV, or for at most 16 steps (twice, if those still gain over 30), in PBEsol from the ground state's orbitals, and then in each other functional from the last one's. That aims at the state which grows out of the ground state, though where the hole pulls an empty level down, electrons can drift into it. HSE06 took one point of that mesh, plus r²SCAN's change from there to the whole mesh. Charges are Bader's, from critic2, and count the hole's own. They're only a rough guide to a shift, since a hole makes its atom's basin swell, and the border between two atoms of one element moves easily. So a species' gain of Bader electrons overstates what the hole draws from the slab, most of all where its atom is bonded to the surface. A bond here is a distance within about 0.4 Å of the sum of two covalent radii.", "scale": "The calculation gives only differences, so each functional is made to match one measured line of each element, which no shift depends on: Ga 2p3/2 at 1116.4 eV from the Fermi level in gallium (as given by the X-Ray Data Booklet), with HSE06 made to match r²SCAN on GaMe3 gas instead; C 1s at 290.84 eV in CH4 gas (as given by Wang and Chong, 2025); Si 2p3/2 at 107.1 eV in SiH4 gas (our estimate from the 107.3 eV that Ozaki et al., 2016 give for Si 2p, which we take for the doublet's centre). ", "known_errors": "Our lab check was on bare and ended faces of Si, Ge, diamond and SiC, small organic molecules on Si and Ge, and bare III–V faces. r²SCAN missed 31 measured shifts between two lines of one element in one sample by 0.12 eV on average, or 25% of their mean size (HSE06 by 0.12 eV and PBEsol by 0.14 eV), and by 0.6 at most, and had the right sign in 24 of the 25 of 0.2 eV or more. It missed 6 distances between lines of unlike elements by 0.17 eV on average, or 0.06% (HSE06 by 0.16 eV and PBEsol by 0.24 eV), and by 0.3 at most. In a change of those from one species or surface to another it missed by 0.23 eV, or 25% of the changes' mean size. That met our own marks. It had no case like this one, with such a species on this sort of substrate, so these values' errors may be larger. The scale of Ga is set in a metallic crystal, and carries over to other materials less well. On such scales r²SCAN's binding energies of gases were off from measurements by -0.1 to +0.1 eV for Sn, -1.2 to -0.3 eV for Ti, -1.1 to -0.3 eV for Cr, +0.3 to +0.4 eV for Fe and +0.2 to +0.9 eV for Co (at most 0.3%), and no other element was tested. A distance between such a line and another element's has that error too, and shifts between like compounds should be surer. On the molecules by which we chose the PAW files, r²SCAN's shifts differed on average from those of all-electron PySCF, whose whole core relaxes, by 0.04 eV for Ga (2%; 4 molecules; 0.29 eV in the final-state part alone), 0.05 eV for C (1%; 10 molecules; 0.03 eV in the final-state part alone) and 0.18 eV for Si (7%; 6 molecules; 0.11 eV in the final-state part alone). In tests on a few insulators and semiconductors, a line moved by 0.03 eV on average and 0.16 at most with the holes twice as far apart, at the same coverage (21 holes, in PBEsol); by 0.03 eV on average and 0.10 at most with a thicker slab (9 holes, in PBEsol); by 0.01 eV on average and 0.08 at most with a finer k-mesh (15 holes, in PBEsol); by 0.03 eV on average and 0.13 at most with a cutoff of 600 eV and exact projectors (9 holes, in r²SCAN). No shift of a surface species from a free molecule was checked against measurements, and such a one also has the error of the face's vacuum level. The lines are for this coverage, and include the field of the species in the other cells. In three PBEsol tests outside metals, a quarter of the coverage moved a line by 0.14 to 0.37 eV, or 14 to 27% of the species' change to the vacuum level. A line also depends on its structure: bonds 0.02 Å shorter moved one molecule's Hf 4f by 0.22 eV.", "substrate": {"about": "Its own lines are of a hole on one atom near the clean slab's middle, which is only 4 Å under its outermost atoms, moved by their initial-state shifts to the mean of that element's atoms there.", "binding_energy_eV": {"Si 2p3/2": {"r²SCAN": 104.24, "HSE06": 104.29, "PBEsol": 104.34}}, "standard_deviation_of_those_atoms'_levels_in_r²SCAN_eV": {"Si": 0.17}, "electronic_permittivity_in_the_slab's_middle_in_r²SCAN": 12.8, "change_of_the_vacuum_level_from_the_clean_face's_in_r²SCAN_eV": 0.37}, "lines": [{"line": "Ga 2p3/2", "atom": "Ga1", "which_is": "Ga in GaMe3, bonded to 3 C, and to Si of the surface", "atoms_like_it_with_itself": 1, "bond_lengths_ang": {"C": [1.98, 1.99, 2.0], "surface Si": [2.65]}, "height_over_the_clean_face's_outermost_heavy_atom_ang": 2.2, "binding_energy_eV": {"r²SCAN": 1120.14, "HSE06": 1120.09, "PBEsol": 1120.1}, "shifts": [{"from": "free GaMe3's Ga bonded to 3 C", "eV": {"r²SCAN": -3.02, "HSE06": -3.07, "PBEsol": -2.98}, "initial-state_part_in_r²SCAN_eV": -0.72, "final-state_part_in_r²SCAN_eV": -2.3}], "in_r²SCAN": {"bader_charge_without_and_with_the_hole_e": [1.15, 1.32], "species'_gain_of_bader_electrons_with_the_hole": 0.37, "correction_for_the_hole's_images_already_included_eV": 2.79}}, {"line": "C 1s", "atom": "C2", "which_is": "C in GaMe3, bonded to 3 H and Ga", "atoms_like_it_with_itself": 3, "bond_lengths_ang": {"H": [1.09, 1.09, 1.1], "Ga": [1.99]}, "height_over_the_clean_face's_outermost_heavy_atom_ang": 2.0, "binding_energy_eV": {"r²SCAN": 287.33, "HSE06": 287.3, "PBEsol": 287.44}, "shifts": [{"from": "free GaMe3's C bonded to 3 H and Ga", "eV": {"r²SCAN": -2.24, "HSE06": -2.3, "PBEsol": -2.23}, "initial-state_part_in_r²SCAN_eV": -0.32, "final-state_part_in_r²SCAN_eV": -1.92}], "in_r²SCAN": {"bader_charge_without_and_with_the_hole_e": [-0.41, -1.21], "species'_gain_of_bader_electrons_with_the_hole": 0.17, "range_of_the_like_atoms'_initial-state_shifts_from_this_one_eV": [-0.22, 0.03], "correction_for_the_hole's_images_already_included_eV": 2.81}}, {"line": "Si 2p3/2", "atom": "Si3", "which_is": "surface Si bonded to 3 Si, and to Ga of the species", "atoms_like_it_with_itself": 1, "bond_lengths_ang": {"Si": [2.32, 2.38, 2.38], "species Ga": [2.65]}, "height_over_the_clean_face's_outermost_heavy_atom_ang": -0.1, "binding_energy_eV": {"r²SCAN": 103.64, "HSE06": 103.7, "PBEsol": 103.83}, "shifts": [{"from": "the substrate's own line", "eV": {"r²SCAN": -0.61, "HSE06": -0.6, "PBEsol": -0.51}, "initial-state_part_in_r²SCAN_eV": -0.55, "final-state_part_in_r²SCAN_eV": -0.06}], "in_r²SCAN": {"bader_charge_without_and_with_the_hole_e": [0.25, -1.08], "correction_for_the_hole's_images_already_included_eV": 2.37}}], "agreement_of_the_functionals": {"shifts_whose_sign_they_agree_on": 3, "shifts_whose_sign_they_disagree_on": 0, "their_mean_span": "0.08 eV, or 4% of the shifts' mean size"}, "clean_face's_top_atoms'_binding_energies_in_r²SCAN_eV": ["Si bonded to 3 Si, 0.0 Å deep: 103.74", "Si bonded to 4 Si, 1.5 Å deep: 104.27", "Si bonded to 3 Si, 0.7 Å deep: 104.46"], "structure": {"about": "In Å, with z along the outward normal. The atoms with lines are numbered, and the rest of the species and the slab's nearest atoms follow.", "cell_ang": [[10.872, 0.0, 0.0], [0.0, 10.872, 0.0], [0.0, 0.0, 24.0]], "atoms": ["Ga1 0.00 0.00 0.00", "C2 0.52 1.92 -0.19", "Si3 0.98 -0.85 -2.31", "H 1.54 2.09 0.17", "H -0.17 2.52 0.41", "H 0.46 2.28 -1.22", "C -1.93 -0.43 -0.31", "H -2.18 -1.42 0.08", "H -2.22 -0.40 -1.37", "H -2.54 0.32 0.21", "C 0.95 -1.09 1.35", "H 0.76 -2.15 1.21", "H 2.03 -0.92 1.32", "H 0.60 -0.81 2.35", "Si 2.56 -2.43 -2.93", "Si 2.08 0.80 -3.64", "Si -0.66 -1.95 -3.65", "Si -3.43 1.02 -3.65", "Si -0.89 3.57 -3.65", "Si -2.56 2.70 -2.22", "Si -1.66 -3.60 -2.24", "Si 3.73 1.80 -2.23", "Si -2.08 -0.50 -4.90"]}, "run_times": ["the ground state of a slab in VASP, in PBEsol and then r²SCAN, with its answer to a field (85 atoms): 330 s on 16 vCPUs (Intel Xeon).", "the ground state of a slab in VASP, in PBEsol and then r²SCAN and then HSE06 (85 atoms): 481 s on 16 vCPUs (AMD EPYC).", "a core hole of a slab in VASP, in PBEsol and then r²SCAN, 3 runs (85 atoms): 242 to 293 s each on 16 vCPUs (AMD EPYC).", "a core hole of a slab in VASP, in PBEsol and then r²SCAN and then HSE06, 3 runs (85 atoms): 348 to 761 s each on 16 vCPUs (AMD EPYC)."]}